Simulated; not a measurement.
{"formula": "Cu2InAlS4", "space_group": "I-42m", "property": "point defect", "of": {"defect": "Si on Al's site"}, "method": {"name": "r²SCAN supercell at one k-point, searched from several starting structures in PBEsol, corrected for its size, and set against HSE06's band edges", "program": "VASP 6.6.1, with our DFT code for the band edges and the permittivity, and pydefect 0.10.1 for the correction", "known_error": "Twenty donors' levels were 0.15 eV from measured ones on average, but the seven deeper than 0.1 eV were 0.4 off and the worst 1.4; formation energies were 0.5 eV off for Schottky and Frenkel pairs, nearly all in halides, and a like calculation of neutral oxygen vacancies was 0.8 eV off."}, "notes": ["Charges from +1 to −1 were calculated, in a supercell of 48 atoms whose images lie 10.1 Å apart. There, at one mean-value k-point, away from Γ, VASP relaxed seven defect structures with PBEsol, and then, with r²SCAN, the best at each charge that the defect held. A relaxation stops, often at its first step in the second functional, once it is predicted to gain under 4 meV more in the first or 8 meV in the second, and that gain is counted. One that runs out of steps may have up to 50 meV left. The size correction (after Kumagai and Oba) uses a static permittivity of 8.7 to 9.8 by axis.", "Only the nearest neighbours are listed, so longer bonds may be left out.", "The remaining notes are on the crystal's structure and ground state.", "r²SCAN puts Cu's and Ag's filled d levels too high, so such a compound's gap is typically 0.6 to 1.1 eV too narrow, and can close."], "caution": "Some of these results are doubtful; see the notes after them.", "structure": {"cell": {"a": 5.416, "c": 10.739}, "sites": [["Cu", "4d", 0, 0.5, 0.25], ["In", "2a", 0, 0, 0], ["Al", "2b", 0, 0, 0.5], ["S", "8i", 0.2325, 0.2325, 0.3689]], "relaxed_in": "r²SCAN", "starting_structure": "a calculated one from the Alexandria database"}, "values": {"host_band_gap_eV": 1.76, "stable_charges": [1, 0], "further_charges_may_be_stable": true, "transition_levels": [{"charges": "+1/0", "above_valence_band_eV": null, "below_conduction_band_eV": null}], "formation_energy_with_fermi_level_at_valence_band_top_eV": {"+1": -0.56, "0": null}, "formation_energy_with_fermi_level_in_mid_gap_eV": 0.32, "growth_for_these_energies": {"favours_the_defect": "most", "chemical_potentials_from_elements_at_0_K_eV": {"Si": -0.34, "Al": -1.88}, "in_equilibrium_with": ["solid CuInS₂ from the Materials Project", "solid Cu₄Si from our own calculations", "solid Cu₅Si₂S₇ (structure by analogy)", "solid CuInSiS₄ (structure by analogy)"]}, "unpaired_electrons": {"+1": 0, "0": 1}}, "ground_state": {"method": "r²SCAN", "program": "our DFT code", "energy_above_hull_meV_per_atom": 4, "magnetic_order": "none"}, "notes_on_the_results": {"notes": ["Aligned by the mean electrostatic potential, HSE06's valence-band top lies 0.76 eV below r²SCAN's, and its conduction-band bottom 0.09 eV above r²SCAN's, whose gap is 0.91 eV with the supercell's settings. Unless it is said below, a deep level stays put while those edges move, so its depth changes by that edge's shift.", "It isn't known whether the defect can turn negative.", "At a charge of +1, it has 4 S at 2.17 Å, where Al had 4 S at 2.27 Å. At a charge of 0 the defect has the localised electron. 34% of its orbital is on one In, with 40% in all on four S nearby. The In's 4 bonds to S, of 2.48 to 2.55 Å, lengthen by between 0.16 and 0.21 Å.", "These energies put the crystal 4 meV per atom above its competing phases of other formulas, which is within the functional's error, so it is taken as level with them, which narrows the chemical potentials' range or fixes them.", "These further numbers aren't settled. The distortion that traps the electron costs 0.73 eV, so that its light would peak at 0.91 eV.", "At a charge of 0 the electron is loosely trapped. In our tests such ones came out up to 1.1 eV deeper than in HSE06, so that charge's energy and levels aren't settled.", "These numbers aren't settled, and are only for information. With the Fermi level at the valence-band top, the formation energy came out at 1.09 eV at a charge of 0. A localised carrier's energy is from an orbital of the distorted cell without it, and moves with its band edge from r²SCAN to HSE06. Counted from the valence-band top, the runs put the level (+1/0) at 1.64 eV.", "With the Fermi level less than 0.56 eV above the valence-band top its energy is below zero, so it would form until it had pushed the Fermi level back."]}, "run_times": {"this_property": ["Our DFT code, r²SCAN single point (8 atoms, 75 k-points): 8 s on 4 vCPUs (AMD EPYC).", "Our DFT code, HSE06 single point with band energies (8 atoms, 5×5×5 k-mesh, bands at 1 k-point): 44 s on 16 vCPUs (AMD EPYC).", "Our DFT code, r²SCAN single point with band energies (8 atoms, 147 k-points, bands at 4 k-points): 9 s on 4 vCPUs (AMD EPYC).", "Our DFT code, r²SCAN DFPT Γ-point phonons, permittivity and Born charges with their ground state (8 atoms, 147 k-points, 9×9×9 k-mesh for the density and further k-points of its own for the field's response): 49 s on 16 vCPUs (AMD EPYC).", "pydefect, finite-size charge corrections, 13 runs: 2 to 3 s each on 4 vCPUs (AMD EPYC), summing to 28 s.", "Its runs, timed or not, include those on the perfect crystal, and any on an element, but not those behind its hull of competing phases."]}}